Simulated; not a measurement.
{"material": "amorphous SiO₂/largely crystalline HfO₂ with an oxide layer of 75% Tb and 25% Y", "family": "dipole layers between amorphous silica and largely crystalline hafnia", "design": {"dopant": "Tb", "codopant": "Y", "share": 25}, "added_cations_1e14_per_cm2": {"Tb": 5.44, "Y": 1.81}, "method": "Learned potentials made this structure. NEP89 quenched the two films, and PET-MAD relaxed them, and then, with every mass set to 25 u, melted the middle of the stack at 5000 K, held it at 3200 K for 4.5 ps, cooled it to 1400 K in 9 ps and then to 100 K, and relaxed it. r²SCAN in our DFT code at 500 eV (PAW, Γ point, dipole correction) then relaxed it for up to 12 steps, towards 0.12 eV/Å. Atoms tagged 0 stayed where the potentials put them, and those tagged 2 moved as one body. The undoped stacks' and crystalline oxides' values were calculated beforehand in our DFT code, with the same PAW files. A threshold shift is the vacuum step of a blank, which is the same stack with a layer of HfO₂, less this stack's. The learned potential is poor for open 4f shells, so it melted Y in place of Tb, and only the DFT relaxation tells the two apart. There Tb is trivalent, with its 4f electrons held in the core, so their levels are left out of the gap.", "check_against_measurements": "This method missed its check: for six elements, differences between mean shifts were 0.32 V off, where 0.25 was allowed and predicting no change gives 0.44. That supports a large change's direction, and not its size. The other quantities are unchecked. No measured shift was compared for Tb. Measured with Y alone, in other stacks: −0.14 V for 0.1 nm of its oxide, and −0.22 V for 0.7 nm (Zheng et al., IEEE Transactions on Electron Devices, 2022).", "limits": "There is no silicon channel, gate metal or fixed charge, and the layer was put at the interface by hand. The potentials have no explicit long-range electrostatics. PET-MAD's energies favour large dipoles more than r²SCAN's do, so it probably exaggerates differences between layers. The slab's free faces can set its gap. The melt's height is fixed by an assumed volume for each oxide, which the added thickness mostly repeats.", "note": "This is one small glass. Its step scatters from glass to glass by 0.6 to 1.2 V, depending on the layer, so only the mean of many is a prediction. A state's shares are as our DFT code divides it among the atoms, and another division would give other shares.", "caution": "Some of these results are doubtful; see the notes after them.", "zero_of_the_shifts": "The blank only adds HfO₂ to HfO₂, which should shift nothing, yet its vacuum step lies 0.26 ± 0.05 V from that of the stack with no layer, for an unknown cause. So the zero of these shifts is unsure by about that much, and those from the blank were mostly more negative than the measured ones.", "threshold_shift_of_all_cells_V": {"mean": -0.45, "standard_error": 0.07, "cells": 126, "mean_from_the_stack_with_no_layer": -0.193}, "r2SCAN": {"vacuum_step_hafnia_less_silica_eV": -1.017, "slab_gap_eV": 4.424, "highest_filled_state_shares": {"Si": 0.0, "O": 0.95, "Hf": 0.05, "Tb": 0.0, "Y": 0.0}, "lowest_empty_state_shares": {"Si": 0.02, "O": 0.53, "Hf": 0.36, "Tb": 0.09, "Y": 0.01}, "threshold_shift_V": -0.767, "largest_force_left_eV_per_angstrom": 0.321, "dopants": {"Tb": {"effective_coordination_number": 5.64, "oxygen_bond_angstrom": 2.296, "share_of_its_oxygens_on_Si": 0.48, "share_of_its_oxygens_on_Hf": 0.67}, "Y": {"effective_coordination_number": 4.69, "oxygen_bond_angstrom": 2.214, "share_of_its_oxygens_on_Si": 0.6, "share_of_its_oxygens_on_Hf": 0.3}}, "Si_O_Si_bridges": 39, "oxygens_on_one_Si": 18, "O_O_bonds": 0}, "structure_from_the_learned_potentials": {"cell_angstrom": [10.5, 10.5, 29.0], "elements": "Si Si Si O O Si O Si O O O O O Si O Si O Si O O O Si O O Si O O O O O Si Si Si O Si Si O Si O O O O Si O Si O O O O O Si Si O O O Si Si O O O Si O O Si O O O O O O O O O O Hf O Hf Hf Hf O O Hf O O O O O O Hf Hf O Hf Hf O O Hf Hf O O Hf Hf Hf O O O Hf O Hf O Hf Hf O O O O O Hf O O Hf O O O O O O O O O O Hf O O O O O Hf O O Hf O O O Hf Tb O Tb O O Tb Tb Tb O O O O O O O Y Y O Tb O", "tags": "01111111100001010101110111110010001100111110011111000000000100001001011121112222112112211221212212122121211122121112112211112121121122212122222111111111111111111111", "positions_angstrom": [[6.223, 4.49, 6.416], [5.8, 4.119, 9.49], [8.313, 2.673, 10.551], [2.19, 1.958, 11.255], [0.492, 5.786, 14.874], [0.815, 5.818, 10.478], [1.078, 4.856, 9.19], [9.417, 5.492, 14.502], [9.825, 6.428, 10.414], [4.187, 0.811, 5.766], [7.568, 8.087, 5.867], [6.368, 3.982, 7.944], [7.666, 4.291, 5.668], [3.686, 2.129, 13.981], [9.73, 7.758, 7.348], [1.237, 9.06, 15.511], [4.166, 2.169, 7.96], [9.005, 2.473, 13.66], [9.373, 4.705, 7.603], [8.419, 2.342, 12.134], [6.245, 0.129, 14.532], [3.84, 8.168, 11.594], [4.89, 8.663, 6.221], [3.417, 7.026, 12.597], [6.59, 9.138, 11.786], [5.896, 5.694, 9.753], [7.823, 9.284, 12.778], [6.674, 10.194, 10.601], [3.679, 10.112, 8.059], [10.27, 10.38, 7.076], [7.424, 0.088, 9.219], [9.988, 9.17, 8.09], [6.169, 7.696, 6.676], [6.127, 0.39, 8.241], [5.987, 7.258, 9.727], [3.713, 2.43, 11.023], [9.416, 6.224, 5.319], [9.2, 7.764, 5.814], [9.574, 3.47, 9.945], [1.169, 5.159, 11.894], [4.566, 7.865, 10.178], [0.255, 9.283, 11.267], [1.397, 8.696, 10.259], [8.571, 9.499, 8.767], [10.389, 3.931, 8.615], [6.994, 7.725, 10.97], [8.286, 1.385, 9.573], [6.89, 3.403, 10.423], [1.798, 7.139, 10.273], [5.078, 9.019, 12.432], [9.216, 4.729, 5.972], [3.746, 9.859, 6.439], [6.428, 7.874, 8.3], [5.076, 3.48, 5.811], [2.205, 9.547, 5.898], [0.645, 10.102, 5.743], [0.906, 2.618, 6.073], [0.977, 9.071, 8.71], [0.717, 1.18, 5.271], [4.337, 3.669, 10.112], [3.995, 2.358, 6.34], [5.842, 6.102, 6.378], [2.51, 2.918, 5.948], [4.596, 0.791, 8.722], [4.436, 1.115, 10.296], [0.59, 2.769, 7.693], [10.373, 3.712, 5.397], [2.71, 9.311, 11.129], [10.183, 8.895, 5.048], [3.403, 0.562, 13.684], [2.657, 0.879, 18.274], [4.159, 2.887, 12.593], [9.782, 4.664, 22.13], [10.178, 5.619, 18.008], [9.702, 6.759, 19.609], [2.829, 6.008, 18.158], [1.033, 0.529, 22.423], [6.282, 8.438, 23.52], [2.778, 3.191, 23.522], [6.282, 9.911, 22.131], [4.696, 3.285, 19.425], [9.891, 2.02, 19.886], [6.281, 1.939, 21.937], [9.884, 0.744, 18.304], [6.485, 3.188, 17.09], [4.53, 1.894, 23.895], [1.032, 1.899, 23.895], [4.534, 6.132, 20.3], [6.354, 6.84, 19.626], [9.781, 3.193, 23.523], [2.783, 9.914, 22.137], [1.03, 10.0, 18.561], [6.278, 3.19, 23.522], [8.216, 3.119, 19.331], [1.032, 7.147, 23.896], [9.785, 8.442, 23.524], [6.144, 1.418, 16.081], [2.782, 1.942, 21.937], [6.032, 5.995, 17.855], [4.531, 0.528, 22.422], [4.529, 5.776, 22.416], [1.343, 5.964, 16.794], [6.285, 7.188, 21.933], [4.54, 0.804, 20.209], [8.027, 1.895, 23.894], [4.628, 9.381, 14.724], [10.246, 8.67, 19.287], [4.459, 10.122, 18.553], [8.032, 7.145, 23.889], [1.031, 5.781, 22.42], [6.396, 2.178, 19.712], [1.028, 4.342, 23.949], [0.028, 3.062, 16.628], [2.812, 8.878, 19.037], [4.609, 10.413, 16.53], [4.53, 4.336, 23.943], [1.646, 2.109, 16.437], [1.061, 6.2, 20.315], [9.788, 1.944, 21.939], [2.782, 8.44, 23.522], [8.444, 5.513, 15.82], [8.019, 5.856, 20.34], [0.11, 9.172, 14.347], [2.708, 3.238, 17.653], [8.03, 4.337, 23.945], [1.0, 3.149, 19.79], [9.784, 9.914, 22.136], [7.996, 0.744, 20.334], [1.026, 0.583, 20.303], [6.281, 4.661, 22.13], [2.808, 7.024, 19.824], [10.156, 1.317, 13.678], [4.533, 7.143, 23.889], [2.78, 7.191, 21.935], [9.792, 7.193, 21.936], [1.011, 7.967, 16.73], [8.03, 5.776, 22.418], [8.032, 7.598, 18.568], [2.778, 4.664, 22.134], [8.031, 0.526, 22.422], [4.534, 9.584, 23.947], [8.03, 9.586, 23.948], [1.034, 9.59, 23.952], [2.835, 2.361, 19.662], [2.405, 5.37, 13.581], [1.18, 10.493, 16.395], [8.618, 3.884, 17.254], [4.692, 2.494, 15.213], [7.996, 9.435, 16.472], [8.612, 10.237, 14.588], [1.396, 0.419, 12.556], [4.475, 4.499, 17.263], [2.959, 5.302, 15.712], [8.028, 1.992, 14.928], [2.681, 8.788, 14.877], [6.316, 0.805, 18.191], [5.726, 8.703, 19.128], [2.239, 2.696, 14.546], [9.425, 3.999, 13.875], [9.228, 7.734, 11.905], [7.221, 7.292, 16.417], [5.546, 7.79, 15.259], [8.137, 9.789, 18.619], [8.789, 6.622, 13.593]]}, "structure_after_r2SCAN": {"cell_angstrom": [10.5, 10.5, 29.0], "elements": "Si Si Si O O Si O Si O O O O O Si O Si O Si O O O Si O O Si O O O O O Si Si Si O Si Si O Si O O O O Si O Si O O O O O Si Si O O O Si Si O O O Si O O Si O O O O O O O O O O Hf O Hf Hf Hf O O Hf O O O O O O Hf Hf O Hf Hf O O Hf Hf O O Hf Hf Hf O O O Hf O Hf O Hf Hf O O O O O Hf O O Hf O O O O O O O O O O Hf O O O O O Hf O O Hf O O O Hf Tb O Tb O O Tb Tb Tb O O O O O O O Y Y O Tb O", "tags": "01111111100001010101110111110010001100111110011111000000000100001001011121112222112112211221212212122121211122121112112211112121121122212122222111111111111111111111", "positions_angstrom": [[6.223, 4.49, 6.416], [5.876, 4.114, 9.492], [8.349, 2.614, 10.487], [2.274, 2.117, 11.269], [0.724, 5.504, 14.633], [0.82, 6.004, 10.276], [1.097, 4.856, 9.158], [9.636, 5.452, 14.284], [9.894, 6.725, 10.06], [4.187, 0.811, 5.766], [7.568, 8.087, 5.867], [6.368, 3.982, 7.944], [7.666, 4.291, 5.668], [4.07, 2.217, 13.834], [9.73, 7.758, 7.348], [1.563, 9.022, 15.168], [4.166, 2.169, 7.96], [9.218, 2.523, 13.462], [9.373, 4.705, 7.603], [8.508, 2.133, 12.029], [6.589, 0.205, 14.3], [3.985, 8.123, 11.531], [4.89, 8.663, 6.221], [3.539, 6.946, 12.479], [6.788, 9.117, 11.687], [6.123, 5.651, 9.824], [8.048, 9.235, 12.641], [6.763, 10.268, 10.594], [3.679, 10.112, 8.059], [10.27, 10.38, 7.076], [7.452, 0.114, 9.17], [9.988, 9.17, 8.09], [6.169, 7.696, 6.676], [6.127, 0.39, 8.241], [6.126, 7.21, 9.719], [3.788, 2.524, 10.97], [9.416, 6.224, 5.319], [9.2, 7.764, 5.814], [9.578, 3.516, 9.96], [0.936, 5.56, 11.822], [4.684, 7.768, 10.129], [0.47, 9.32, 11.27], [1.548, 8.742, 10.203], [8.571, 9.499, 8.767], [10.389, 3.931, 8.615], [7.179, 7.732, 10.874], [8.344, 1.424, 9.396], [6.893, 3.297, 10.43], [1.963, 7.185, 10.088], [5.282, 8.923, 12.333], [9.216, 4.729, 5.972], [3.746, 9.859, 6.439], [6.428, 7.874, 8.3], [5.076, 3.48, 5.811], [2.205, 9.547, 5.898], [0.645, 10.102, 5.743], [0.906, 2.618, 6.073], [0.977, 9.071, 8.71], [0.717, 1.18, 5.271], [4.37, 3.748, 10.028], [3.995, 2.358, 6.34], [5.842, 6.102, 6.378], [2.51, 2.918, 5.948], [4.596, 0.791, 8.722], [4.475, 1.174, 10.287], [0.59, 2.769, 7.693], [10.373, 3.712, 5.397], [2.906, 9.305, 11.059], [10.183, 8.895, 5.048], [4.082, 0.721, 13.277], [3.024, 0.914, 17.972], [4.22, 3.202, 12.498], [10.2, 4.677, 21.781], [10.553, 5.577, 17.673], [10.111, 6.721, 19.256], [3.264, 6.011, 17.768], [1.451, 0.542, 22.074], [6.7, 8.451, 23.171], [3.196, 3.204, 23.173], [6.7, 9.924, 21.781], [5.018, 3.289, 19.108], [10.264, 2.022, 19.572], [6.699, 1.952, 21.588], [10.317, 0.76, 17.978], [6.822, 3.087, 17.129], [4.948, 1.908, 23.546], [1.449, 1.912, 23.546], [4.945, 6.128, 19.947], [6.762, 6.826, 19.246], [10.199, 3.206, 23.173], [3.201, 9.927, 21.787], [1.447, 9.992, 18.313], [6.696, 3.203, 23.172], [8.625, 3.153, 19.127], [1.449, 7.16, 23.546], [10.202, 8.455, 23.175], [6.5, 1.459, 15.87], [3.2, 1.955, 21.588], [6.408, 5.98, 17.49], [4.949, 0.541, 22.072], [4.947, 5.789, 22.066], [1.755, 5.748, 16.441], [6.702, 7.201, 21.584], [4.938, 0.805, 19.864], [8.445, 1.908, 23.544], [4.948, 9.507, 14.48], [10.662, 8.623, 18.881], [4.86, 10.105, 18.262], [8.45, 7.158, 23.54], [1.448, 5.794, 22.07], [6.781, 2.215, 19.273], [1.445, 4.355, 23.599], [0.343, 3.038, 16.333], [3.218, 8.861, 18.698], [4.885, 10.543, 16.247], [4.948, 4.349, 23.594], [1.934, 2.013, 16.299], [1.483, 6.186, 19.954], [10.205, 1.957, 21.589], [3.2, 8.453, 23.173], [8.632, 5.34, 15.568], [8.425, 5.857, 19.987], [0.366, 9.2, 14.096], [2.954, 3.309, 17.361], [8.448, 4.35, 23.595], [1.367, 3.159, 19.494], [10.202, 9.927, 21.786], [8.404, 0.758, 19.979], [1.44, 0.598, 19.992], [6.698, 4.674, 21.781], [3.225, 6.991, 19.454], [10.441, 1.453, 13.549], [4.951, 7.156, 23.54], [3.198, 7.204, 21.586], [10.21, 7.206, 21.587], [1.572, 7.73, 16.132], [8.448, 5.789, 22.068], [8.444, 7.544, 18.182], [3.196, 4.677, 21.784], [8.449, 0.539, 22.073], [4.951, 9.598, 23.598], [8.448, 9.599, 23.598], [1.452, 9.603, 23.603], [3.201, 2.372, 19.393], [2.596, 5.127, 13.186], [1.525, 10.336, 16.194], [9.003, 3.874, 17.05], [5.093, 2.658, 15.03], [8.352, 9.413, 16.16], [8.92, 10.31, 14.327], [1.773, 0.399, 12.629], [4.832, 4.456, 16.934], [3.293, 5.145, 15.281], [8.312, 2.099, 14.81], [2.894, 9.23, 14.285], [6.722, 0.713, 17.864], [6.156, 8.704, 18.804], [2.541, 2.398, 14.412], [9.439, 4.103, 13.404], [9.51, 7.735, 11.863], [7.591, 7.28, 16.011], [5.807, 7.909, 15.076], [8.545, 9.749, 18.29], [9.037, 6.811, 13.7]]}, "notes_on_the_results": {"known_limit": "Where our DFT code holds a lanthanide's 4f shell in the core, it uses pslibrary's PAW files with an added f projector. That projector was set by agreement with VASP, so a repeat in VASP isn't wholly independent. "}, "run_times": ["melt and quench of 2 cells with the learned potential PET-MAD, 64 runs (164 atoms): 2,499 to 4,549 s each on 4 vCPUs (AMD EPYC, Intel Xeon).", "r²SCAN relaxation in our DFT code, 127 runs (164 atoms): 147 to 1,082 s each on 16 vCPUs (AMD EPYC, Intel Xeon).", "HSE06 single point in our DFT code, 4 runs (164 atoms): 562 to 1,181 s each on 16 vCPUs (AMD EPYC, Intel Xeon)."]}